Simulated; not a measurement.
{"formula": "LaPO4", "space_group": "P2_1/c", "property": "the elastic constants, and the bulk, shear and Young's moduli", "method": {"name": "small strains, starting from the crystal as relaxed in vdW-DF-cx", "program": "VASP 6.6.1", "run_in": "vdW-DF-cx", "as_run": ["VASP strained the relaxed crystal, in vdW-DF-cx."], "in_general": "The cell is strained slightly along each independent direction, its atoms are relaxed, and the elastic constants are read from the stresses, in the ground state's own method and magnetic order. The moduli are Hill's means for a dense polycrystal at 0 K. They say how a perfect crystal gives at first, and nothing of when it yields or breaks. Our DFT code, VASP or ABINIT gives the forces and stresses, and our own scripts fit the constants to them. Outside our DFT code they also relax the atoms, and they correct VASP's stress for its cutoff."}, "notes": ["VASP strained the relaxed crystal, in vdW-DF-cx."], "values": {"bulk_modulus_in_GPa": 115, "shear_modulus_in_GPa": 54, "Young's_modulus_in_GPa": 139}, "structure": {"cell": {"a": 6.482, "b": 7.068, "c": 8.27, "beta": 126.52}, "sites": [["La", "4e", 0.1792, 0.16, 0.2815], ["P", "4e", 0.3095, 0.6644, 0.1956], ["O", "4e", 0.1165, 0.6671, 0.619], ["O", "4e", 0.1966, 0.5068, 0.2519], ["O", "4e", 0.3302, 0.6087, 0.0242], ["O", "4e", 0.413, 0.2154, 0.127]], "relaxed_in": "vdW-DF-cx", "starting_structure": "a measured one from the Crystallography Open Database"}, "notes_on_the_results": {"notes": ["Elastic constants in GPa (atoms relaxed under strains of about 1%, x along a and y in the plane of a and b): C₁₁ = 252, C₁₂ = 71.1, C₁₃ = 68.3, C₂₂ = 210, C₂₃ = 67.6, C₃₃ = 187, C₄₄ = 46.8, C₅₅ = 43.6, C₆₆ = 46.1, C₁₅ = −2.7, C₂₅ = −17.2, C₃₅ = −17.1, C₄₆ = −13.0.", "A polycrystal, by Hill's mean: bulk modulus 115 GPa, shear modulus 53.6 GPa, Young's modulus 139 GPa, Poisson's ratio 0.30."]}, "run_times": {"this_calculation": ["The learned potential PET-OMat, finite-difference Hessian to precondition DFT's relaxation, 9 runs (24 atoms): 10 to 18 s each on 4 vCPUs, summing to 2.1 min.", "VASP, vdW-DF-cx relaxation in a fixed cell for the elastic constants, 9 runs (24 atoms, 60 k-points): from 4.8 min (2 steps) to 12 min (4 steps) on 32 vCPUs, summing to 76 min.", "Together these used 41 vCPU-hours."]}}